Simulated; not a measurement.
{"formula": "Pb2Bi2Se5", "space_group": "P-3m1", "property": "one free layer's structure and bands, and the energy to peel it off the crystal", "method": {"name": "r²SCAN+rVV10, with HSE06 for the gap that is marked so", "program": "dft", "known_error": "In our tests its exfoliation energies lay within the wide scatter of measurements for three crystals and 35% under the one measurement for a fourth, the gaps of 11 monolayers were on average a fifth narrower than tunnelling spectra give on a substrate (which itself narrows them), and the ionisation energies of three dichalcogenides were within 0.15 eV of the usual values on a substrate, so that with the narrow gaps their affinities came out 0.4 to 0.6 eV too large, while wide-gap BN's ionisation energy was 1.5 eV too small. Those tests were all without HSE06."}, "notes": ["The layer's other figures leave out spin–orbit coupling.", "The shortest contact between the crystal's layers is Se–Se.", "The layer was relaxed with about 14 Å of vacuum between its images, keeping its symmetry, and wasn't tested for distortions or unstable vibrations. Its cell is converged to about 0.3% by its stress, with any steps made between relaxations in fixed cells.", "The space group and the ground state are the bulk crystal's, as are the sizes of the errors in the later notes, though their warnings about the method hold for the layer too.", "The remaining notes are on the crystal's structure and ground state.", "The ground state's two gaps alone don't show whether spin–orbit coupling has inverted the bands.", "Without spin–orbit coupling, the gap in r²SCAN+rVV10 of a compound of Pb, Bi or Po can be far wider than the real one, as it is in PbTe and Bi₂Te₃.", "With spin–orbit coupling a gap in r²SCAN+rVV10 is usually too narrow, unless the bands are inverted, so it needn't be nearer the real one than the gap without."], "caution": "Some of these results are doubtful; see the notes after them.", "values": {"exfoliation_energy_meV_per_Å2": 18.7, "exfoliation_energy_meV_per_atom": 32, "layer_band_gap_eV": 1.01, "layer_gap_is_direct": null, "layer_least_direct_gap_eV": 1.1, "layer_least_direct_gap_at": "Γ", "layer_band_gap_hse06_eV": 1.17, "layer_band_gap_with_spin_orbit_eV": 0.46, "layer_ionisation_energy_eV": 5.97, "layer_electron_affinity_eV": 4.97, "layer_magnetic_order": "none", "layer_thickness_between_outermost_nuclei_Å": 14.17, "layer_strain_when_freed_percent": -0.3, "layer_spacing_in_the_crystal_Å": 16.88, "shortest_contact_between_layers_Å": 3.67}, "structure": {"free_layer": {"layer_group_in_its_standard_setting": "p-3m1", "cell": {"a": 4.211, "b": 4.211, "gamma": 120.0}, "columns": ["element", "x", "y", "height_Å"], "atoms": [["Pb", 0.3333, 0.6667, -1.845], ["Pb", 0.6667, 0.3333, 1.845], ["Bi", 0.0, 0.0, -5.587], ["Bi", 0.0, 0.0, 5.587], ["Se", 0.3333, 0.6667, -7.087], ["Se", 0.6667, 0.3333, -3.671], ["Se", 0.0, 0.0, 0.0], ["Se", 0.3333, 0.6667, 3.671], ["Se", 0.6667, 0.3333, 7.087]], "relaxed_in": "r²SCAN+rVV10"}, "bulk_crystal": {"cell": {"a": 4.223, "c": 16.877}, "sites": [["Pb", "2d", "1/3", "2/3", 0.1089], ["Bi", "2c", 0, 0, 0.3298], ["Se", "1a", 0, 0, 0], ["Se", "2d", "1/3", "2/3", 0.4186], ["Se", "2d", "1/3", "2/3", 0.7833]], "relaxed_in": "r²SCAN+rVV10", "starting_structure": "a calculated one from the Materials Project"}}, "ground_state": {"method": "r²SCAN+rVV10", "program": "dft", "energy_above_hull_meV_per_atom": 3, "magnetic_order": "none"}, "notes_on_the_results": {"notes": ["The layer's gap comes out indirect, with its valence top at a point 0.1 of the way from Γ to K and its conduction bottom at Γ, but by under 0.1 eV, too little for the method to settle.", "In HSE06, by the DFT code, at the same positions and without spin–orbit coupling, the layer's gap is 1.17 eV, direct or nearly so. The crystal's gap in HSE06 is 0.92 eV.", "In the DFT code's r²SCAN+rVV10, the layer's gap is 0.46 eV with spin–orbit coupling and 1.01 eV without. The gaps alone don't show whether it has inverted the bands."]}, "run_times": {"this_property": ["r²SCAN+rVV10 single point, 7 runs (9 atoms): from 9 s (36 k-points, cell with vacuum) to 24 s (192 k-points) on 4 vCPUs (AMD EPYC), summing to 1.7 min.", "r²SCAN+rVV10 single point (9 atoms, 192 k-points): 16 s on 16 vCPUs (AMD EPYC).", "r²SCAN+rVV10 relaxation in a fixed cell, 3 runs (9 atoms, 64 k-points, cell with vacuum, 5 steps): 8 to 10 s each on 16 vCPUs (AMD EPYC), summing to 27 s.", "r²SCAN+rVV10 single point with band energies, 8 runs (9 atoms, 36 k-points, cell with vacuum): from 12 s (bands at 15 k-points) to 16 s (bands at 26 k-points) on 4 vCPUs (AMD EPYC), summing to 1.9 min.", "HSE06 single point with band energies, 2 runs (9 atoms): 30 s (98 k-points, bands at 3 k-points) and 39 s (49 k-points, bands at 4 k-points, cell with vacuum) on 16 vCPUs (AMD EPYC).", "r²SCAN+rVV10+SOC single point with band energies, 2 runs (9 atoms, 25 k-points, cell with vacuum): 11 s (bands at 10 k-points) and 11 s (with a search for the band edges over many further k-points) on 16 vCPUs (AMD EPYC).", "Together these used 50 vCPU-minutes."]}}